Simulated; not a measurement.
{"material": "amorphous Ag₁₁Ge₆Te₈₃", "family": "selector and phase-change alloys", "design": {"base": "Te", "second": "Ge", "second_percent": 6, "third": "Ag", "third_percent": 11, "fourth": null, "fourth_percent": 0}, "nominal_atomic_percent": {"Ag": 11.0, "Ge": 6.0, "Te": 83.0}, "method": "One cell of this glass, which learned potentials quenched from the melt and DFT then relaxed. One cell's values scatter about the glass's. The melts were cooled under a load, which was chosen to bring six trial glasses near their measured densities. So fast a quench leaves more disorder than a real glass has, and the composition may really crystallise or unmix. VASP then calculated the cells in r²SCAN+rVV10 at one k-point, without spin. A cell counts as relaxed if no force is over 0.15 eV/Å. A learned potential proposes how the ions follow a strain or a field, and directions in which it slides are pinned. That can leave one cell's modulus a fifth too high. The moduli are Voigt's averages, an upper bound. Neighbours are counted within 0.4 Å of the sum of their covalent radii but not across four-membered rings, and their means are over the atoms. The mean bond length averages each kind of bond's median. The formation energy is from the elements' crystals and molecules, whose runs had their own cutoff and k-meshes, with no correction. The electrons' responses are plain r²SCAN's. The spectrum is of independent electrons on a finer mesh, with the empty bands raised by HSE06's shift. Tauc's line is fitted where α is 100,000 to 400,000 per cm. The index is at 1550 nm, from that spectrum alone. The index leaves out the defects' absorption, below the Tauc gap or under 0.25 eV in r²SCAN. A nearly gapless cell's index can be a fifth from the others'.", "check_against_measurements": {"summary": "Against measurements on chalcogenide films and glasses, this method's mean error, and its root-mean-square error in a change, were: density 3% low and 4% (32 cases, and 1 with no value); Young's modulus 14% low and 20% (32 cases); index 7% high and 11% (18 cases); dielectric constant κ 4% high and 24% (8 cases, and 2 with no value); Tauc gap 22% low and 29% (27 cases). Over amorphous materials of all sorts, they were 1% high and 2% for 50 bond lengths, and 1% high and 13% for 53 coordination numbers. Between like materials the Tauc gap did no better than predicting no change. There were too few cases to judge dielectric constant κ. No formation energy or thermal conductivity was compared.", "properties": {"density": {"bar": "met", "least_change_taken_as_resolved": "10%"}, "Young's modulus": {"bar": "missed, with an error in a change of 20%, against a bar of 13% and 44% for predicting no change", "least_change_taken_as_resolved": "22%"}, "refractive index": {"bar": "missed, with an error in a change of 11%, against a bar of 3.5% and 22% for predicting no change", "least_change_taken_as_resolved": "13%"}, "mean bond length": {"bar": "missed, with an error in a change of 2.7% among films, against a bar of 2% and 22% for predicting no change", "least_change_taken_as_resolved": "4%"}, "mean coordination number": {"bar": "missed, with an error in a change of 13% (15% among films), against a bar of 10% and 69% for predicting no change", "least_change_taken_as_resolved": "17%"}}, "failed": {"Tauc gap, between like materials": "an error in a change of 29%, against a bar of 9% and 24% for predicting no change"}}, "atoms_in_the_cell": {"Ag": 10, "Ge": 6, "Te": 81}, "density_g_per_cm3": 6.074, "youngs_modulus_gpa": 23.239, "mean_coordination": 2.928, "mean_bond_length_angstrom": 2.825, "formation_energy_ev_per_atom": 0.088, "bulk_modulus_gpa": 20.322, "shear_modulus_gpa": 8.874, "failures": [], "structure_from_the_learned_potential": {"cubic_cell_side_angstrom": 14.586, "positions_angstrom": {"Ag": [[12.289, 14.081, 7.84], [8.514, 0.577, 12.688], [13.189, 8.922, 7.384], [4.233, 6.98, 12.814], [0.421, 5.873, 10.337], [6.884, 4.579, 9.075], [1.819, 4.492, 4.453], [7.366, 10.24, 13.33], [3.171, 4.944, 11.183], [11.549, 11.295, 12.326]], "Ge": [[10.565, 6.594, 3.53], [3.651, 11.698, 7.198], [7.144, 3.125, 3.852], [10.786, 5.719, 14.525], [3.709, 11.75, 3.78], [11.138, 9.943, 4.683]], "Te": [[3.399, 5.7, 7.177], [12.692, 2.663, 4.14], [10.659, 3.006, 6.775], [14.445, 12.849, 9.26], [11.274, 6.974, 8.567], [0.804, 7.027, 7.79], [10.675, 8.529, 0.358], [11.343, 11.285, 6.937], [4.572, 7.695, 1.034], [8.884, 6.096, 10.226], [9.775, 5.524, 5.97], [12.717, 2.044, 14.062], [4.766, 9.331, 7.26], [13.314, 4.456, 12.351], [10.04, 12.156, 10.067], [4.737, 9.834, 12.218], [12.462, 5.28, 1.994], [10.16, 13.308, 14.057], [12.661, 7.374, 10.973], [4.895, 13.24, 5.533], [6.14, 10.208, 9.711], [0.581, 13.377, 0.732], [13.131, 9.55, 13.965], [5.009, 2.648, 2.45], [0.326, 1.603, 10.507], [7.033, 6.742, 12.488], [9.219, 3.014, 2.289], [2.926, 10.036, 0.35], [7.035, 8.895, 1.274], [8.079, 1.835, 10.068], [2.489, 0.486, 11.808], [1.3, 6.569, 2.583], [5.573, 2.891, 11.147], [9.656, 0.261, 4.048], [14.009, 10.495, 1.884], [8.604, 8.773, 9.227], [5.924, 0.893, 13.889], [2.421, 1.757, 4.59], [0.812, 0.949, 6.718], [1.44, 8.634, 4.399], [4.748, 6.511, 9.485], [4.249, 5.609, 3.403], [11.65, 11.628, 2.758], [10.032, 2.826, 13.519], [4.188, 9.176, 4.321], [10.858, 0.242, 10.048], [1.745, 3.64, 9.209], [0.834, 5.143, 14.367], [8.677, 12.15, 6.967], [8.552, 5.681, 1.602], [4.509, 12.195, 1.362], [1.097, 11.708, 13.046], [1.184, 12.463, 4.005], [8.594, 12.183, 4.112], [6.326, 0.124, 1.99], [8.144, 11.986, 0.871], [11.717, 0.024, 1.384], [6.938, 4.137, 13.334], [3.713, 12.694, 9.566], [1.451, 7.479, 12.487], [14.215, 5.106, 6.088], [13.499, 13.305, 11.88], [12.924, 3.587, 8.297], [6.711, 5.511, 4.834], [10.969, 3.53, 10.806], [1.823, 9.717, 10.604], [0.468, 2.309, 2.578], [7.601, 1.365, 5.716], [3.402, 4.253, 13.831], [8.814, 8.91, 4.381], [7.594, 12.633, 11.586], [13.159, 0.107, 5.318], [1.095, 11.328, 6.582], [6.171, 14.194, 9.123], [5.477, 3.437, 6.95], [4.927, 13.053, 12.833], [9.722, 9.112, 12.323], [4.056, 1.577, 8.546], [1.913, 1.155, 14.423], [13.638, 10.01, 9.869], [12.827, 8.024, 4.82]]}}, "structure_relaxed_by_dft": {"cubic_cell_side_angstrom": 14.797, "positions_angstrom": {"Ag": [[12.515, 13.782, 7.543], [8.808, 0.532, 12.914], [12.946, 8.722, 7.553], [4.089, 7.189, 12.779], [0.817, 5.994, 10.403], [6.873, 5.024, 9.23], [2.309, 4.265, 5.171], [7.404, 10.553, 13.507], [3.293, 4.666, 11.363], [11.679, 11.68, 12.703]], "Ge": [[10.573, 6.64, 4.112], [3.835, 11.712, 7.177], [7.192, 3.257, 3.867], [10.81, 5.911, 14.604], [3.602, 11.617, 3.69], [11.117, 10.122, 4.654]], "Te": [[3.364, 5.93, 7.32], [13.168, 2.718, 3.852], [10.848, 3.11, 6.783], [14.746, 12.751, 9.198], [11.465, 6.83, 9.068], [0.709, 7.094, 7.847], [10.955, 8.711, 0.381], [11.367, 11.192, 7.051], [4.769, 7.881, 0.882], [8.696, 6.47, 10.657], [9.752, 5.681, 6.63], [13.15, 1.392, 14.249], [4.924, 9.368, 7.431], [13.648, 4.716, 11.967], [10.16, 12.228, 10.181], [4.67, 10.145, 12.421], [12.606, 5.458, 1.716], [10.287, 13.569, 14.419], [12.387, 7.258, 11.771], [4.94, 13.161, 5.315], [6.2, 10.302, 9.829], [0.529, 14.068, 0.611], [13.452, 10.011, 14.215], [5.038, 2.664, 2.473], [0.377, 1.567, 10.613], [6.88, 7.015, 12.846], [9.323, 3.278, 2.358], [2.948, 10.101, 0.207], [7.094, 9.302, 1.262], [8.519, 1.754, 10.399], [2.618, 0.389, 11.886], [1.238, 5.929, 2.752], [6.151, 3.109, 11.368], [9.804, 0.257, 4.577], [14.053, 10.901, 2.015], [8.637, 8.903, 9.283], [6.234, 1.012, 14.158], [2.694, 1.506, 4.714], [0.886, 0.82, 6.748], [1.399, 8.484, 3.846], [4.528, 6.598, 9.782], [4.241, 5.606, 3.547], [11.675, 11.982, 2.908], [10.653, 2.814, 13.617], [4.096, 9.089, 4.339], [11.28, 14.765, 9.874], [1.847, 3.554, 9.272], [0.446, 5.384, 14.768], [8.733, 12.311, 7.445], [8.631, 5.87, 1.583], [4.256, 12.348, 1.261], [0.846, 12.218, 13.304], [1.143, 12.383, 4.282], [8.652, 12.565, 4.402], [6.387, 0.153, 2.043], [8.179, 12.155, 0.924], [11.592, 0.521, 1.529], [7.275, 4.405, 13.658], [3.967, 12.914, 9.482], [1.384, 7.798, 12.473], [14.529, 5.075, 6.09], [13.494, 13.595, 11.699], [13.259, 3.506, 8.048], [6.738, 5.656, 4.846], [11.034, 3.513, 10.954], [1.784, 9.978, 10.759], [0.833, 2.3, 2.648], [7.654, 1.635, 5.873], [3.216, 4.716, 14.064], [8.895, 8.804, 4.56], [7.677, 12.798, 11.731], [13.543, 0.065, 5.227], [1.268, 11.105, 6.722], [6.361, 14.299, 8.951], [5.624, 3.666, 7.188], [5.139, 13.461, 13.039], [9.962, 9.485, 12.711], [4.26, 1.711, 8.674], [2.296, 1.34, 14.428], [13.858, 10.132, 9.825], [12.847, 8.175, 4.827]]}}, "run_times": ["melt and quench on the learned potential PET-MAD-S 1.6 (with VASP's single points, to correct its pressure), 6 runs (97 to 104 atoms): 3,637 to 4,721 s each on 4 vCPUs (Intel Xeon).", "r²SCAN+rVV10 relaxation in VASP, 6 runs (97 to 104 atoms): 963 to 2,009 s each on 16 vCPUs (AMD EPYC, Intel Xeon).", "a step, with no result, 4 runs: 76 to 160 s each on 16 vCPUs (AMD EPYC, Intel Xeon).", "r²SCAN+rVV10 elastic constants in VASP, 6 runs (97 to 104 atoms): 1,169 to 1,635 s each on 16 vCPUs (AMD EPYC, Intel Xeon).", "HSE06 levels in VASP, 4 runs (97 to 104 atoms): 201 to 278 s each on 16 vCPUs (AMD EPYC, Intel Xeon).", "r²SCAN optical spectrum in VASP, 4 runs (97 to 104 atoms): 407 to 927 s each on 16 vCPUs (AMD EPYC, Intel Xeon)."]}